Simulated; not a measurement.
{"formula": "MgZnGa4", "space_group": "P-1", "property": "relaxed structure and formation energy", "method": {"name": "r²SCAN", "program": "dft", "known_error": "On alloys and other crystals with few anions or none in our tests, it missed measured formation enthalpies by 0.05 eV per atom and volumes by 1.5% on average. Its competing phases and elements may have used any of our builds. Put on one zero, their energies agreed within 0.13 meV per atom in nine of ten, but about one magnetic run in fifty ended in another state."}, "notes": ["DFT took every step of the relaxation. No distortion of lower symmetry was looked for, except any that an order of spins or orbitals brings, so the crystal may be unstable against one.", "The hull is built from a list of measured and predicted phases of these elements, in the same method. Most of those were relaxed by a learned potential and then loosely by DFT, which in a few left the potential's cell as it was.", "The states at the Fermi level are averaged over about 0.1 eV.", "A label such as Ga1 counts that element's sites, in the structure's order.", "The formation energy is relative to hcp Mg, hcp Zn and α-Ga.", "Our list of phases has no other structure of this formula, so none was compared."], "caution": "Some of these results are doubtful; see the notes after them.", "structure": {"cell": {"a": 4.46, "b": 6.333, "c": 8.106, "alpha": 98.3, "beta": 104.53, "gamma": 85.15}, "sites": [["Mg", "2i", 0.2416, 0.2527, 0.2053], ["Zn", "2i", 0.2133, 0.7503, 0.1416], ["Ga", "2i", 0.4004, 0.3425, 0.5715], ["Ga", "2i", 0.288, 1.0348, 0.859], ["Ga", "2i", 0.2669, 0.4727, 0.8633], ["Ga", "2i", 0.1378, 0.8072, 0.5576]], "relaxed_in": "r²SCAN", "before_relaxation": {"source": "a calculated one from the Alexandria database", "space_group": "P-1", "cell": {"a": 4.98, "b": 5.569, "c": 8.379, "alpha": 106.18, "beta": 95.03, "gamma": 91.1}, "sites": [["Mg", "2i", 0.2479, 0.37, 0.2508], ["Zn", "2i", 0.2607, 0.8726, 0.249], ["Ga", "2i", 0.2387, 0.302, 0.5951], ["Ga", "2i", 0.2422, 0.9855, 0.9081], ["Ga", "2i", 0.244, 0.497, 0.9319], ["Ga", "2i", 0.2747, 0.7974, 0.566]]}}, "values": {"formation_energy_eV_per_atom": -0.002, "energy_above_hull_meV_per_atom": 80, "cohesive_energy_eV_per_atom": 2.42, "band_gap_eV": 0.0, "states_at_fermi_level_per_eV_per_atom": 0.25, "unenhanced_sommerfeld_coefficient_mJ_per_K2_per_mol_of_atoms": 0.59, "density_g_per_cm3": 5.59, "volume_Å3_per_atom": 18.25, "magnetic_order": "none", "dimensions_of_bonding": 3, "is_polar": false, "nearest_neighbours_Å": {"Zn–Ga": 2.52, "Ga–Ga": 2.57, "Mg–Ga": 2.73}, "neighbours": {"Mg": "10 Ga at 2.73 to 3.31 Å and 3 Zn (1 at 3.03, 1 at 3.16 and 1 at 3.25 Å)", "Zn": "7 Ga (6 at 2.52 to 2.70 and 1 at 3.21 Å) and 3 Mg (1 at 3.03, 1 at 3.16 and 1 at 3.25 Å)", "Ga1": "5 Ga at 2.57 to 3.08 Å, 1 Zn at 2.63 Å and 2 Mg at 2.86 and 3.21 Å", "Ga2": "3 Zn (1 at 2.52, 1 at 2.70 and 1 at 3.21 Å), 3 Ga (1 at 2.61, 1 at 2.64 and 1 at 2.76 Å) and 3 Mg (1 at 2.76, 1 at 2.99 and 1 at 3.00 Å)", "Ga3": "3 Ga (1 at 2.59, 1 at 2.63 and 1 at 2.76 Å), 3 Zn (1 at 2.62, 1 at 2.65 and 1 at 2.70 Å) and 3 Mg (1 at 2.73, 1 at 3.11 and 1 at 3.31 Å)", "Ga4": "5 Ga at 2.57 to 3.08 Å and 2 Mg at 2.94 and 2.98 Å"}, "shortest_distances_of_other_pairs_Å": {"Zn–Zn": 3.96}, "lowest_mixture_of_other_formulas": [{"formula": "Mg2Ga5", "space_group": "I4/mmm", "share_of_atoms": 0.477, "formation_energy_eV_per_atom": -0.137, "structure_is_from": "the Materials Project"}, {"formula": "Ga", "share_of_atoms": 0.326}, {"formula": "Mg2Zn11", "space_group": "Pm-3", "share_of_atoms": 0.197, "formation_energy_eV_per_atom": -0.084, "structure_is_from": "the Materials Project"}], "energy_above_that_mixture_meV_per_atom": 80}, "notes_on_the_results": {"notes": ["The crystal's relaxation moved far from the starting structure.", "Started from a learned potential's guess instead, DFT relaxes the crystal into another form, which isn't clearly lower.", "No moments survive from a start with parallel spins.", "Its electrons could fill whole bands, but these overlap the next by at least 1.73 eV."]}, "run_times": {"relaxation_and_ground_state": ["The learned potential PET-MAD, first guess at the structure, which DFT may not use (12 atoms): 22 s on 4 vCPUs (AMD EPYC).", "r²SCAN single point, 2 runs (12 atoms, 48 k-points, spin-polarised): 29 to 35 s each on 4 vCPUs (Intel Xeon).", "r²SCAN single point, 6 runs (12 atoms): from 7 s (160 k-points, light settings) to 19 s (396 k-points) on 16 vCPUs, summing to 60 s.", "r²SCAN relaxation, 6 runs (12 atoms): from 13 s (72 k-points, 8 steps) to 47 s (72 k-points, 21 steps) on 16 vCPUs, summing to 3.3 min.", "r²SCAN single point with band energies (12 atoms, 216 k-points, bands at 516 k-points): 47 s on 16 vCPUs (Intel Xeon).", "Together these used 87 vCPU-minutes."]}}